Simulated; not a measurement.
{"formula": "TlSe", "space_group": "I4/mcm", "property": "the gap and the moments in HISS, a hybrid with two range separations", "method": {"name": "a middle-range hybrid, starting from the crystal as relaxed in r²SCAN+rVV10", "program": "dft", "run_in": "HISS", "in_general": "HISS has exact exchange only at middle range (Lucero et al., 2012). Spin–orbit coupling and zero-point motion are left out. Allowing for those, in our tests it usually beat HSE06 in main-group semiconductors above 1.5 eV (tetrahedral ones mostly within 0.3), copper and silver halides, and wide-gap ionic crystals, though there it stays too narrow. Narrower gaps were too wide, and transition-metal oxides' by up to 3 eV. The DFT code gives the levels and the moments, and our own scripts find the band edges among them.", "caveats": ["Spin–orbit coupling, which is left out, may narrow or close this gap. In our tests on 202 insulators with thallium, pooled over methods from PBE and r²SCAN to hybrids and G₀W₀, it took 0.15 eV off the gap in the median, and up to 1.0.", "The authors of HISS fitted its three parameters partly to the band gaps of a small set of solids, and this crystal may have been among them."]}, "notes": ["The DFT code calculated the crystal as relaxed in r²SCAN+rVV10, with no atom moved, in HISS, which has exact exchange only at middle range, on PBE: at most 36%, where two electrons are 0.8 Å apart, and none where they meet or are far apart."], "structure": {"cell": {"a": 8.023, "c": 7.027}, "sites": [["Tl", "4a", 0, 0, 0.25], ["Tl", "4b", 0, 0.5, 0.25], ["Se", "8h", 0.1802, 0.6802, 0]], "relaxed_in": "r²SCAN+rVV10", "starting_structure": "a measured one from the Crystallography Open Database"}, "values": {"band_gap_by_HISS_in_eV": 0.67, "excess_of_the_least_direct_gap_over_the_band_gap_by_HISS_in_eV": 0.57}, "notes_on_the_results": {"notes": ["Band gap (HISS): 0.67 eV, indirect, from the zone-boundary point k = (1, 0, 0) to a point near k = (0.5, 0.5, 0.26). The least direct gap is 1.24 eV, at a point near k = (1, 0, 0.1). Spin–orbit coupling, which is left out, may narrow or close this gap. In our tests on 202 insulators with thallium, pooled over methods from PBE and r²SCAN to hybrids and G₀W₀, it took 0.15 eV off the gap in the median, and up to 1.0. r²SCAN+rVV10's own gap is 0.14 eV, and its least direct gap is 0.81 eV. Here k is in the reciprocal axes of the conventional cell."]}, "run_times": {"this_calculation": ["HISS single point with band energies, 3 runs (8 atoms, 4×4×4 k-mesh): from 73 s (bands at 3 k-points) to 3.9 min (bands at 10 k-points) on 16 vCPUs, summing to 7.3 min."]}}